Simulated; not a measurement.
{"reaction": "Ga(triaz) → Ga + triaz", "what": "Loss of triaz from (1,3-diisopropyltriazenido)gallium as a radical, in the gas", "ligands": {"triaz": "1,3-diisopropyltriazenido"}, "about": "Each species is calculated as one uncharged molecule in vacuum, in its lowest form found, whatever its form in a real solid, liquid or vapour. Molecules are chosen to fill series, and some have never been made.", "series": ["Loss of triaz from M(triaz) as a radical, in the gas", "Loss of X from GaX as a radical, in the gas"], "method": {"program": "Our DFT code, in Gaussian basis sets, with all electrons and scalar relativity (X2C).", "structures": "Shapes, conformers and spins were searched with the learned potential OrbMol-v2. The lowest few of each spin were then relaxed in PBE0-D3(BJ), which also gave the harmonic vibrations. That used x2c-TZVPPall on C and H, and the energies' basis on other atoms.", "energies": "Single points on those structures, each with a search for lower electronic states, in x2c-TZVPPall (quadruple zeta from K on) with added diffuse functions, and with no counterpoise correction. Open shells are unrestricted, and so is a singlet where that lowers it. Each species has the spin that is lowest in ωB97M-V, which is the main method. ωB97M(2) is a double hybrid.", "CCSD(T)": "On restricted Hartree–Fock orbitals, in x2c-TZVPPall, plus MP2's change on going to x2c-QZVPPall with added diffuse functions. Hf to Hg instead have cc-pwCVTZ-PP and cc-pwCVQZ-PP, with core potentials. The valence is correlated, with any shells just under it, and the rest is frozen. It isn't extrapolated to a complete basis. Where CCSD(T)'s reference wasn't Hartree–Fock's lowest determinant, both runs of MP2 kept that reference, by maximum overlap. ", "ωB97M-V in PySCF": "A repeat in a second code, PySCF, on the same structures, in def2-TZVPPD, which has core potentials beyond Kr and otherwise no relativity.", "thermal_terms": "An ideal gas at 1 bar, of rigid rotors with PBE0-D3(BJ)'s unscaled harmonic vibrations. The entropy of modes under about 100 cm⁻¹ is damped by Grimme's formula. Only one conformer counts, so entropies and free energies of floppy molecules are rough. All the methods share these terms, and the spin–orbit shift.", "charges_and_bond_orders": "Intrinsic charges and spin populations come from our DFT code's own form of intrinsic atomic orbitals, and bond orders are Wiberg–Mayer indices in similar orbitals.", "spin_orbit_coupling": "Only degenerate radicals' first-order lowering is counted, from their PBE0 orbitals, or for a free atom from our DFT code's built-in PBE atom."}, "check_against_measurements": "This reaction counts as unchecked, as the check had too few cases like it. On 36 measured main-group bond enthalpies (nearly all to H, halogens or alkyls, and none of them to Ga or In), ωB97M-V is off by a mean of 10 kJ/mol (3.1%), and passes the marks that were set beforehand.", "check_of_the_search": "Of 139 random reactions that were searched again, with 2.5 times the effort and other random starts, 0 of 263 species and 2 of 32 saddles came out over 4 kJ/mol lower. The largest fall in a barrier was 41 kJ/mol (13%). The reaction enthalpies moved by a mean of 0.1 kJ/mol (0.04%). That leaves out 1 whose repeat hadn't ended.", "doubts": ["Some of these results are doubtful; see the notes after them."], "products_less_reactants": {"enthalpy_at_298_K_kJ_per_mol": {"ωB97M-V": 332.4, "PBE0-D3(BJ)": 318.4, "r²SCAN-D4": 311.9, "ωB97M(2)": 341.0, "CCSD(T)": 337.6, "ωB97M-V in PySCF": 339.2}, "agreement": "The 6 values agree on its sign. They span 29 kJ/mol, or 9% of ωB97M-V's.", "its_parts_kJ_per_mol": {"ωB97M-V electronic energy": 342.0, "spin–orbit shift": -7.1, "PBE0-D3(BJ) zero-point energy": -4.2, "heating to 298 K": 1.8}, "PBE0-D3(BJ)_entropy_at_298_K_J_per_mol_K": 132, "ωB97M-V_Gibbs_energy_at_1_bar_kJ_per_mol": {"298 K": 293, "500 K": 265, "700 K": 235}, "D3(BJ)_dispersion's_part_of_PBE0's_value_kJ_per_mol": 11.8}, "the_broken_bond_in_PBE0-D3(BJ)": {"ligand": "triaz", "binds": "by 2 of its 2 possible donor atoms", "distances_Å": {"Ga–N": [2.15, 2.157]}, "sum_of_those_bonds'_orders": 1.09, "ligand's_intrinsic_charge_e": -0.26, "ligand's_Bader_charge_e": -0.65, "electronic_energy_to_part_the_unrelaxed_fragments_kJ_per_mol": 358, "their_relaxation_afterwards_kJ_per_mol": {"the rest": 0, "the ligand": -31}}, "ceilings_on_the_rate": {"method": "A rough ceiling, as no path was searched: the equilibrium constant, times the rate at which the two products would rejoin if every collision of hard spheres 5 Å across did so, and at most kT/h. A barrier to rejoining, a change of spin or the need to line up makes the real rate lower, perhaps by powers of ten. It's the forward rate alone, in the high-pressure limit, so a small molecule at a reactor's pressure can be far slower, and a surface far faster. The rates aren't checked against measurements, and an error of 10 kJ/mol changes one 8-fold at 300 °C. The methods share their entropies, whose error can be tenfold too, and isn't in the spread.", "200 °C": {"log10_of_the_rate_per_s": {"ωB97M-V": -19.9, "PBE0-D3(BJ)": -18.3, "r²SCAN-D4": -17.6, "ωB97M(2)": -20.8, "CCSD(T)": -20.5}, "spread_across_methods_in_powers_of_ten": 3.2, "in_ωB97M-V": {"set_by": "the products' parting", "ΔH_kJ_per_mol": 333, "log10_of_the_prefactor_of_exp(−ΔH/RT)_per_s": 16.9}}, "300 °C": {"log10_of_the_rate_per_s": {"ωB97M-V": -13.4, "PBE0-D3(BJ)": -12.1, "r²SCAN-D4": -11.6, "ωB97M(2)": -14.2, "CCSD(T)": -13.9}, "spread_across_methods_in_powers_of_ten": 2.7, "in_ωB97M-V": {"set_by": "the products' parting", "ΔH_kJ_per_mol": 334, "log10_of_the_prefactor_of_exp(−ΔH/RT)_per_s": 17.0}}, "400 °C": {"log10_of_the_rate_per_s": {"ωB97M-V": -8.9, "PBE0-D3(BJ)": -7.8, "r²SCAN-D4": -7.3, "ωB97M(2)": -9.6, "CCSD(T)": -9.3}, "spread_across_methods_in_powers_of_ten": 2.3, "in_ωB97M-V": {"set_by": "the products' parting", "ΔH_kJ_per_mol": 334, "log10_of_the_prefactor_of_exp(−ΔH/RT)_per_s": 17.0}}}, "species": [{"species": "Ga(triaz)", "name": "(1,3-diisopropyltriazenido)gallium", "formula": "C6H14GaN3", "spin": "singlet", "spins_tried": ["singlet", "triplet"], "starts_relaxed": {"by the learned potential": 42, "by DFT, until clearly higher": 6}, "in_PBE0-D3(BJ)": {"bonds_to_the_centre": [{"ligand": "triaz", "count": 1, "binds": "by 2 of its 2 possible donor atoms", "distances_Å": {"Ga–N": [2.15, 2.157]}, "sum_of_those_bonds'_orders": 1.09, "ligand's_intrinsic_charge_e": -0.26}], "angles_degrees": {"N–Ga–N": [59]}, "centre's_charge_e": {"intrinsic": 0.26, "Bader": 0.66}, "dipole_moment_D": 0.35, "highest_filled_level_eV": -5.84, "orbital_gap_eV": 4.33, "zero_point_energy_kJ_per_mol": 533.4, "entropy_at_298_K_J_per_mol_K": 476, "strongest_harmonic_infrared_bands_[cm⁻¹,km/mol]": [[1350, 164], [1393, 526], [3038, 70], [3125, 125], [3135, 53]], "atoms_Å": "Ga 0.000 0.000 0.000; C -2.339 -1.824 2.383; C -2.863 -1.588 0.973; C -2.899 -2.877 0.170; N -2.041 -0.617 0.276; N -2.488 0.590 0.275; N -1.636 1.377 -0.280; C -1.984 2.784 -0.278; C -1.126 3.541 0.725; C -1.824 3.346 -1.681; H -2.335 -0.894 2.954; H -1.317 -2.212 2.350; H -2.958 -2.550 2.914; H -3.873 -1.168 1.038; H -3.517 -3.627 0.668; H -3.302 -2.702 -0.828; H -1.892 -3.288 0.063; H -3.034 2.855 0.026; H -1.379 4.603 0.733; H -0.067 3.449 0.468; H -1.268 3.147 1.733; H -0.789 3.245 -2.016; H -2.462 2.814 -2.387; H -2.085 4.406 -1.707"}}, {"species": "Ga", "name": "gallium atom", "formula": "Ga", "spin": "doublet", "⟨S²⟩_in_ωB97M-V": 0.753, "spins_tried": ["doublet", "quartet"], "in_PBE0-D3(BJ)": {"centre's_intrinsic_spin_population": 1.0, "dipole_moment_D": 0.0, "highest_filled_level_eV": -3.76, "orbital_gap_eV": 1.87, "zero_point_energy_kJ_per_mol": 0.0, "entropy_at_298_K_J_per_mol_K": 169, "atoms_Å": "Ga 0.000 0.000 0.000"}}, {"species": "triaz", "name": "the neutral radical of the 1,3-diisopropyltriazenido ligand", "formula": "C6H14N3", "smiles": "CC(C)[N]N=NC(C)C", "spin": "doublet", "⟨S²⟩_in_ωB97M-V": 0.764}], "notes_on_the_results": {"doubts": ["Our DFT code warned of triaz in CCSD(T) (reference not lowest), so that method's value is less sure."]}, "run_times": ["search over shapes, conformers and spins, with the learned potential OrbMol-v2, 2 runs (23 to 24 atoms): 96 to 136 s each on 4 vCPUs (AMD EPYC).", "PBE0-D3(BJ) relaxations and vibrations, in our DFT code, 2 runs (23 to 24 atoms): 204 to 803 s each on 8 vCPUs (AMD EPYC).", "single points in four functionals, with PBE0's charges and bond orders, in our DFT code, 2 runs (23 to 24 atoms): 75 to 200 s each on 8 vCPUs (AMD EPYC).", "PBE0-D3(BJ) relaxations and vibrations, in our DFT code (1 atoms): 8 s on 4 vCPUs (AMD EPYC).", "single points in four functionals, with PBE0's charges and bond orders, in our DFT code (1 atoms): 12 s on 4 vCPUs (AMD EPYC).", "CCSD(T) in a triple-zeta basis, and MP2 in a quadruple-zeta one, in our DFT code, 2 runs (23 to 24 atoms): 25 to 97 s each on one H200.", "CCSD(T) in a triple-zeta basis, and MP2 in a quadruple-zeta one, in our DFT code (1 atoms): 7 s on 4 vCPUs (AMD EPYC).", "CCSD(T) in a triple-zeta basis, and MP2 in a quadruple-zeta one, in our DFT code (23 atoms): 82 s on one H100.", "PBE0-D3(BJ) single points of the two unrelaxed fragments, in our DFT code (23 atoms): 13 s on 8 vCPUs (AMD EPYC)."]}